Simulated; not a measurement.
{"formula": "Ni6ZnAl", "space_group": "P-6m2", "property": "plasma frequency and Fermi velocity", "method": {"name": "r²SCAN", "program": "The DFT code and BoltzTraP2 26.3.1", "known_error": "In our tests on 28 metals, its plasma frequencies missed the measured ones by 13% in the median and were mostly too high, most of all in the magnets Fe and FeSn, at 1.7 and 2.6 times the measured."}, "notes": ["BoltzTraP2 interpolated the bands from 189 irreducible k-points. The sums over the Fermi surface are at 300 K, without spin–orbit coupling. The plasma frequency is Drude's, unscreened. All electrons are taken to have one mean free path λ, which isn't calculated. Correlations that make electrons heavier are left out.", "These are the figures of the magnetic order that is given, and can change much with that order.", "The remaining notes are on the crystal's structure and ground state.", "r²SCAN can give a metal moments that are too large, or that the real one lacks, and can choose the wrong order."], "caution": "The crystal's structure or ground state is in some doubt; see the notes after the results.", "structure": {"cell": {"a": 5.014, "c": 4.049}, "sites": [["Ni", "3j", 0.5028, 0.4972, 0], ["Ni", "3k", 0.8311, 0.1689, 0.5], ["Zn", "1a", 0, 0, 0], ["Al", "1d", "1/3", "2/3", 0.5]], "relaxed_in": "r²SCAN", "starting_structure": "a calculated one from the Open Quantum Materials Database"}, "values": {"plasma_frequency_eV": 4.17, "rms_fermi_velocity_1e5_m_per_s": 3.53, "resistivity_times_mean_free_path_1e-16_ohm_m2": 12.3, "lowest_plasma_frequency_eV": 3.52, "highest_plasma_frequency_eV": 5.23, "resistivity_times_mean_free_path_along_best_axis_1e-16_ohm_m2": 8.17, "resistivity_times_mean_free_path_along_worst_axis_1e-16_ohm_m2": 16.5, "spin_polarisation_of_current_percent": 46}, "ground_state": {"method": "r²SCAN", "program": "dft", "energy_above_hull_meV_per_atom": 25, "magnetic_order": "ferromagnetic"}, "notes_on_the_results": {"notes": ["The plasma frequency is 3.52 eV in the ab plane and 5.23 along c, with a root mean square of 4.17.", "The resistivity times λ is 16.5 × 10⁻¹⁶ Ω m² in the ab plane and 8.17 along c, with a harmonic mean of 12.3.", "The mean plasma frequency is 3.56 eV for the majority spin and 2.18 eV for the minority spin, which add in squares. In these sums the two spins have 0.13 and 0.46 states per eV and atom, with root-mean-square velocities of 6.45 and 2.08 × 10⁵ m/s. With one relaxation time, the current's spin polarisation is 46%, in favour of the majority spin.", "The remaining notes are on the crystal's structure and ground state.", "Another structure of this formula, one from Alexandria in space group P4/mmm, lies 13 meV per atom below the crystal."]}, "run_times": {"this_property": ["r²SCAN single point with band energies, 3 runs (8 atoms, 1,200 k-points, spin-polarised): from 35 s (bands at 189 k-points) to 81 s (bands at 320 k-points) on 16 vCPUs (Intel Xeon), summing to 2.7 min.", "BoltzTraP2, band interpolation and Boltzmann transport, 2 runs (8 atoms, 13 bands): 15 s (84 irreducible k-points) and 20 s (189 irreducible k-points) on 4 vCPUs (AMD EPYC).", "Together these used 46 vCPU-minutes."]}}